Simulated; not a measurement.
{"formula": "Cr2As", "space_group": "P4/nmm", "property": "phonon spectrum", "method": {"name": "harmonic phonons by finite displacements in r²SCAN", "program": "The DFT code for the forces and phonopy 4.13 for the interpolation, with our own scripts for the force constants and sums", "known_error": "In our tests on crystals that r²SCAN makes magnetic metals, the highest optical frequency at Γ, without any longitudinal shift, was typically 4% from the measured one and at worst 19% (12 crystals), but it gave a stable ferromagnet (hcp Co) a large imaginary mode in two programs."}, "notes": ["The force constants are from frozen waves at 9 distinct wavevectors, on a superlattice that is at least 10 Å across.", "Its magnetic state has less symmetry than its space group, as has any distortion that comes with it, which can split modes, and where it makes two kinds of one named point, the softer is listed.", "The electrons are smeared by 0.15 eV, which weakens any anomaly that comes from the Fermi surface.", "The sums over the modes are given whether or not the crystal survives to each temperature, and leave out anharmonicity, thermal expansion, the electrons' part and the spins' part.", "The k-points can move a metal's low modes far: in our tests a denser mesh raised one by half in one metal, and made a large imaginary one real in another.", "An instability that the Fermi surface causes between the calculated wavevectors could be missed, as could a weak one to a uniform strain.", "The Debye temperature is that of a Debye spectrum with the same mean frequency, and can lie far from the usual one, which rests on the sound waves.", "The dispersion's lines are in the reciprocal axes of the conventional cell, and run from Γ up to the wave that doubles the primitive cell. A point with * is interpolated, which is least sure for the lowest branches, and can make a real mode imaginary. The moments make some equivalent directions unlike. Each line is only one of those, and its indices don't say which.", "The remaining notes are on the crystal's structure and ground state.", "r²SCAN puts the magnetic metals Cr, Fe and Co too low in energy beside many of their compounds, so one that has been made can seem unstable, most of all where that element is among its competing phases.", "A non-collinear magnetic order, of which none was calculated, may be lower.", "r²SCAN can give a metal moments that are too large, or that the real one lacks, and can choose the wrong order.", "r²SCAN's large moments on Cr made several metals' volumes over 5% too large in our tests."], "caution": "The crystal's structure or ground state is in some doubt; see the notes after the results.", "values": {"has_imaginary_modes": false, "highest_frequency_cm-1": 279, "optical_frequencies_at_gamma_cm-1": [97, 106, 129, 150, 156, 168, 168, 200, 215, 215, 223, 229, 240, 250, 270], "frequencies_at_zone_boundary_cm-1": {"Z": [50, 51, 80, 90, 123, 127, 134, 154, 165, 175, 177, 196, 214, 218, 223, 244, 246, 279], "R": [98, 98, 113, 113, 136, 136, 142, 142, 164, 164, 200, 200, 210, 210, 220, 220, 262, 262], "X": [101, 101, 111, 111, 130, 130, 155, 155, 157, 157, 172, 172, 227, 227, 236, 236, 253, 253], "M": [107, 107, 119, 119, 128, 128, 138, 138, 154, 154, 189, 189, 195, 195, 250, 250, 268, 268], "A": [110, 110, 111, 111, 129, 129, 131, 131, 154, 154, 194, 194, 217, 217, 251, 251, 257, 257]}, "dispersion_cm-1": {"(ζ, 0, 0)": {"ζ = 0": [0, 0, 0, 97, 106, 129, 150, 156, 168, 169, 200, 215, 215, 223, 229, 240, 250, 270], "ζ = 1/8*": [28, 29, 47, 101, 111, 133, 147, 155, 165, 169, 197, 208, 219, 221, 225, 244, 249, 270], "ζ = 1/4*": [56, 58, 90, 111, 124, 140, 143, 147, 159, 172, 192, 198, 213, 215, 227, 246, 252, 270], "ζ = 3/8*": [83, 84, 122, 125, 131, 135, 137, 148, 155, 172, 190, 190, 198, 206, 234, 243, 259, 268], "ζ = 1/2": [107, 107, 108, 108, 142, 142, 147, 147, 161, 161, 188, 188, 196, 196, 240, 240, 264, 264]}, "(ζ, ζ, 0)": {"ζ = 0": [0, 0, 0, 97, 106, 129, 150, 156, 168, 169, 200, 215, 215, 223, 229, 240, 250, 270], "ζ = 1/8*": [37, 39, 67, 104, 116, 129, 149, 156, 165, 166, 191, 209, 217, 223, 225, 244, 247, 269], "ζ = 1/4*": [69, 78, 111, 122, 128, 136, 143, 151, 154, 162, 175, 201, 203, 211, 240, 246, 253, 267], "ζ = 3/8*": [95, 110, 112, 123, 130, 134, 143, 145, 153, 158, 173, 192, 198, 198, 248, 249, 263, 267], "ζ = 1/2": [107, 107, 119, 119, 128, 128, 138, 138, 154, 154, 189, 189, 195, 195, 250, 250, 268, 268]}, "(0, 0, ζ)": {"ζ = 0": [0, 0, 0, 97, 106, 129, 150, 156, 168, 169, 200, 215, 215, 223, 229, 240, 250, 270], "ζ = 1/8*": [17, 17, 33, 94, 104, 130, 150, 157, 166, 171, 199, 205, 214, 223, 231, 240, 250, 271], "ζ = 1/4*": [32, 33, 65, 89, 99, 131, 152, 156, 165, 174, 188, 198, 214, 223, 227, 242, 248, 275], "ζ = 3/8*": [44, 45, 83, 93, 96, 133, 148, 154, 165, 176, 177, 196, 214, 221, 223, 244, 246, 278], "ζ = 1/2": [50, 51, 80, 90, 123, 127, 134, 154, 165, 175, 177, 196, 214, 218, 223, 244, 246, 279]}}, "density_of_states": {"bin_width_cm-1": 20, "percent_of_modes": [0, 0, 1, 2, 6, 12, 12, 15, 10, 9, 10, 7, 10, 7]}, "mean_frequency_cm-1": 170, "mean_frequency_by_element_cm-1": {"Cr": 171, "As": 167}, "debye_temperature_of_the_mean_frequency_K": 325, "widest_gap_cm-1": 0, "zero_point_energy_meV_per_atom": 31.5, "vibrational_free_energy_meV_per_atom": {"50 K": 31, "100 K": 28, "200 K": 10, "298 K": -18, "600 K": -148, "1000 K": -381}, "vibrational_entropy_J_per_K_mol_atoms": {"50 K": 2.5, "100 K": 10.0, "200 K": 23.2, "298 K": 32.3, "600 K": 49.2, "1000 K": 61.8}, "isochoric_heat_capacity_J_per_K_mol_atoms": {"50 K": 6.2, "100 K": 15.6, "200 K": 21.9, "298 K": 23.5, "600 K": 24.6, "1000 K": 24.8}, "isochoric_specific_heat_at_298_K_J_per_g_K": 0.394, "mean_on_site_force_constant_N_per_m": {"Cr": 99, "As": 140}, "rms_displacement_along_one_axis_at_298_K_Å": {"Cr": 0.089, "As": 0.08}, "rms_displacement_along_one_axis_at_0_K_Å": {"Cr": 0.047, "As": 0.04}, "rms_displacement_by_axis_at_298_K_Å": {"Cr": {"c": 0.08, "perpendicular to c": 0.094}, "As": {"c": 0.077, "perpendicular to c": 0.082}}}, "structure": {"origin_choice": 2, "cell": {"a": 3.795, "c": 6.491}, "sites": [["Cr", "2a", 0.75, 0.25, 0], ["Cr", "2c", 0.25, 0.25, 0.3376], ["As", "2c", 0.25, 0.25, 0.7251]], "relaxed_in": "r²SCAN", "starting_structure": "a measured one from the Crystallography Open Database"}, "ground_state": {"method": "r²SCAN", "program": "dft", "energy_above_hull_meV_per_atom": 74, "magnetic_order": "antiferromagnetic"}, "notes_on_the_results": {"notes": ["The zone's boundary is listed only where a wave doubles the cell. The softest mode there has 62% of its kinetic energy on Cr and 38% on As, and moves the atoms mostly perpendicular to c. Cr moves furthest.", "The spectrum has no gap wider than 6 cm⁻¹.", "The forces are those of its calculated antiferromagnetic order at 0 K.", "The remaining notes are on the crystal's structure and ground state.", "Its volume ends 14% larger than in the measured structure from which it began, which is beyond the usual error.", "In its magnetic order, a distortion strains the crystal by up to 1.8% and shifts atoms by up to 0.03 Å, which is averaged out in the structure that is given."]}, "run_times": {"this_property": ["r²SCAN single point, 37 runs (spin-polarised): from 15 s (6 atoms, 1,024 k-points) to 4.0 min (24 atoms, 256 k-points) on 16 vCPUs, summing to 60 min.", "phonopy, phonon spectrum and thermal properties from given force constants (6 atoms): 2 s on 4 vCPUs (Intel Xeon).", "phonopy, phonon density of states from given force constants (6 atoms): 2 s on 4 vCPUs (AMD EPYC).", "phonopy, phonon dispersion from given force constants (6 atoms): 1 s on 4 vCPUs (Intel Xeon).", "Together these used 16 vCPU-hours."]}}